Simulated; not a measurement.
{"material": "amorphous Sc₀.₉La₀.₁O₁.₅ on GaN", "family": "amorphous insulators on GaN and silicon carbide", "design": {"channel": "GaN", "host": "Sc", "guest": "La", "share": 0.1, "nitrogen": 0}, "what": "one periodic stack of amorphous Sc₀.₉La₀.₁O₁.₅ and GaN(0001), with two interfaces", "formula": "Ga120La4Sc40H18N120O75", "method": "Quenched from the melt with the learned potential PET-MAD, and partly relaxed in r²SCAN with the channel's inner planes held. The barriers use this stack's line-up, HSE06 edges for the channel, and dielectric-dependent PBE0 edges for the vibrating glass. The channel is two mirrored halves, whose backs are capped with hydrogen and face each other across a gap.", "check_against_measurements": {"summary": "Barriers for holes were compared with 18 photoemission values from three groups, mostly of simple oxides on GaN. A change of insulator within one group's values was 0.63 eV off, against 1.03 eV for predicting no change, but among the metal oxides alone it was hardly better than predicting no change. Barriers for electrons failed the same check (1.6 eV off, no better than no change), and oxynitrides, the interface's own dipole and the other properties are unchecked.", "properties": {"barrier for holes": {"bar": "missed, with an error in a change of 0.63 eV, where 0.5 was allowed and predicting no change gives 1.03", "least_change_taken_as_resolved": "0.65 eV"}}, "failed": {"barrier for electrons": "an error in a change of 1.63 eV, against a bar of 0.50 and 1.60 for predicting no change"}}, "known_limit": "Against 12 measured cases on GaN and SiC, ten of this method's conduction edges were within about 0.8 eV, as often high as low. MgO's was about 3 eV too low, and that of an oxide of Al and Ti 1.5 eV too high. So a change in the barrier for electrons between insulators was no better than predicting none.", "caveats": ["By our own rule, a cell is partly crystallised if its cations' strongest Bragg peak is over half a perfect crystal's. Glassy ones have 0.15 to 0.4 of it, and some lie between.", "The hybrid's gaps of these glasses can miss those of real films by about 2 eV either way. Silica's is 9.9 eV against a measured 8.9 (Afanas'ev and Stesmans, 2000), and MgO's barriers on GaN are 2.3 eV for holes and 0.1 for electrons, against a measured 1.2 and 2.8 (Supardan and colleagues, 2019)."], "quench_ps": 13.8, "partly_crystallised": false, "strongest_bragg_peak_of_the_cations": 0.402, "barriers_ev": {"electrons": 1.663, "holes": 1.062}, "r2scan_gap_at_one_k_point_ev": 2.385, "largest_force_left_ev_angstrom": 0.048, "structure_from_learned_potential": {"lattice_angstrom": [[9.567, 5.524, 0.0], [-9.567, 5.524, 0.0], [0.0, 0.0, 44.651]], "sites_fractional": [["Ga", 0.0022, 0.504, 0.6266], ["Ga", 0.1703, 0.838, 0.6257], ["Ga", 0.0003, 0.0023, 0.6289], ["Ga", 0.1683, 0.3357, 0.6285], ["Ga", 0.3349, 0.6687, 0.6284], ["Ga", 0.335, 0.1723, 0.6282], ["Ga", 0.5005, 0.5027, 0.6297], ["Ga", 0.6674, 0.8368, 0.6299], ["Ga", 0.5066, 0.0051, 0.6269], ["Ga", 0.6683, 0.3381, 0.6281], ["Ga", 0.8342, 0.6698, 0.6283], ["Ga", 0.8351, 0.1689, 0.6283], ["N", 0.1697, 0.6697, 0.6133], ["N", 0.3384, 0.0064, 0.6137], ["N", 0.1666, 0.1683, 0.6142], ["N", 0.3347, 0.5011, 0.6141], ["N", 0.5017, 0.8352, 0.6142], ["N", 0.5017, 0.3378, 0.6142], ["N", 0.6668, 0.6696, 0.615], ["N", 0.8326, 0.0014, 0.6142], ["N", 0.6714, 0.1731, 0.6136], ["N", 0.8356, 0.5049, 0.6135], ["N", 0.0008, 0.8365, 0.6139], ["N", 0.0018, 0.3359, 0.6141], ["Ga", 0.1677, 0.6669, 0.5698], ["Ga", 0.3344, 0.0015, 0.5699], ["Ga", 0.1664, 0.1667, 0.5704], ["Ga", 0.3337, 0.4998, 0.5705], ["Ga", 0.5006, 0.8332, 0.5704], ["Ga", 0.5003, 0.3341, 0.5704], ["Ga", 0.6663, 0.6669, 0.5708], ["Ga", 0.8329, 0.9998, 0.5705], ["Ga", 0.6677, 0.1679, 0.57], ["Ga", 0.8336, 0.5008, 0.57], ["Ga", 0.9995, 0.8337, 0.5701], ["Ga", 0.0002, 0.3333, 0.5702], ["N", 0.0, 0.5, 0.5559], ["N", 0.1667, 0.8333, 0.5559], ["N", 0.0, 0.0, 0.5559], ["N", 0.1667, 0.3333, 0.5559], ["N", 0.3333, 0.6667, 0.5559], ["N", 0.3333, 0.1667, 0.5559], ["N", 0.5, 0.5, 0.5559], ["N", 0.6667, 0.8333, 0.5559], ["N", 0.5, 0.0, 0.5559], ["N", 0.6667, 0.3333, 0.5559], ["N", 0.8333, 0.6667, 0.5559], ["N", 0.8333, 0.1667, 0.5559], ["Ga", 0.0, 0.5, 0.512], ["Ga", 0.1667, 0.8333, 0.512], ["Ga", 0.0, 0.0, 0.512], ["Ga", 0.1667, 0.3333, 0.512], ["Ga", 0.3333, 0.6667, 0.512], ["Ga", 0.3333, 0.1667, 0.512], ["Ga", 0.5, 0.5, 0.512], ["Ga", 0.6667, 0.8333, 0.512], ["Ga", 0.5, 0.0, 0.512], ["Ga", 0.6667, 0.3333, 0.512], ["Ga", 0.8333, 0.6667, 0.512], ["Ga", 0.8333, 0.1667, 0.512], ["N", 0.1667, 0.6667, 0.4977], ["N", 0.3333, 1.0, 0.4977], ["N", 0.1667, 0.1667, 0.4977], ["N", 0.3333, 0.5, 0.4977], ["N", 0.5, 0.8333, 0.4977], ["N", 0.5, 0.3333, 0.4977], ["N", 0.6667, 0.6667, 0.4977], ["N", 0.8333, 1.0, 0.4977], ["N", 0.6667, 0.1667, 0.4977], ["N", 0.8333, 0.5, 0.4977], ["N", 0.0, 0.8333, 0.4977], ["N", 1.0, 0.3333, 0.4977], ["Ga", 0.1667, 0.6667, 0.4539], ["Ga", 0.3333, 1.0, 0.4539], ["Ga", 0.1667, 0.1667, 0.4539], ["Ga", 0.3333, 0.5, 0.4539], ["Ga", 0.5, 0.8333, 0.4539], ["Ga", 0.5, 0.3333, 0.4539], ["Ga", 0.6667, 0.6667, 0.4539], ["Ga", 0.8333, 1.0, 0.4539], ["Ga", 0.6667, 0.1667, 0.4539], ["Ga", 0.8333, 0.5, 0.4539], ["Ga", 0.0, 0.8333, 0.4539], ["Ga", 1.0, 0.3333, 0.4539], ["N", 0.0, 0.5, 0.4395], ["N", 0.1667, 0.8333, 0.4395], ["N", 0.0, 0.0, 0.4395], ["N", 0.1667, 0.3333, 0.4395], ["N", 0.3333, 0.6667, 0.4395], ["N", 0.3333, 0.1667, 0.4395], ["N", 0.5, 0.5, 0.4395], ["N", 0.6667, 0.8333, 0.4395], ["N", 0.5, 0.0, 0.4395], ["N", 0.6667, 0.3333, 0.4395], ["N", 0.8333, 0.6667, 0.4395], ["N", 0.8333, 0.1667, 0.4395], ["Ga", 0.0, 0.5, 0.3957], ["Ga", 0.1667, 0.8333, 0.3957], ["Ga", 0.0, 0.0, 0.3957], ["Ga", 0.1667, 0.3333, 0.3957], ["Ga", 0.3333, 0.6667, 0.3957], ["Ga", 0.3333, 0.1667, 0.3957], ["Ga", 0.5, 0.5, 0.3957], ["Ga", 0.6667, 0.8333, 0.3957], ["Ga", 0.5, 0.0, 0.3957], ["Ga", 0.6667, 0.3333, 0.3957], ["Ga", 0.8333, 0.6667, 0.3957], ["Ga", 0.8333, 0.1667, 0.3957], ["N", 0.1667, 0.6667, 0.3814], ["N", 0.3333, 1.0, 0.3814], ["N", 0.1667, 0.1667, 0.3814], ["N", 0.3333, 0.5, 0.3814], ["N", 0.5, 0.8333, 0.3814], ["N", 0.5, 0.3333, 0.3814], ["N", 0.6667, 0.6667, 0.3814], ["N", 0.8333, 1.0, 0.3814], ["N", 0.6667, 0.1667, 0.3814], ["N", 0.8333, 0.5, 0.3814], ["N", 0.0, 0.8333, 0.3814], ["N", 1.0, 0.3333, 0.3814], ["H", 0.3333, 1.0, 0.3585], ["H", 0.1667, 0.1667, 0.3585], ["H", 0.3333, 0.5, 0.3585], ["H", 0.5, 0.8333, 0.3585], ["H", 0.6667, 0.6667, 0.3585], ["H", 0.6667, 0.1667, 0.3585], ["H", 0.8333, 0.5, 0.3585], ["H", 0.0, 0.8333, 0.3585], ["H", 1.0, 0.3333, 0.3585], ["Ga", 0.9955, 0.4974, 0.0009], ["Ga", 0.1599, 0.8264, 0.0005], ["Ga", 0.9953, 0.9943, 0.9989], ["Ga", 0.1637, 0.3296, 0.0006], ["Ga", 0.3298, 0.6636, 0.9995], ["Ga", 0.3288, 0.1665, 0.0008], ["Ga", 0.4963, 0.4981, 0.9988], ["Ga", 0.6635, 0.8302, 0.9981], ["Ga", 0.499, 0.9986, 0.9988], ["Ga", 0.6631, 0.3359, 0.0014], ["Ga", 0.8293, 0.6629, 0.9988], ["Ga", 0.8354, 0.1618, 0.0031], ["N", 0.1649, 0.6638, 0.0147], ["N", 0.3303, 0.9974, 0.0132], ["N", 0.1601, 0.1614, 0.0145], ["N", 0.3311, 0.4971, 0.0142], ["N", 0.498, 0.832, 0.0131], ["N", 0.4949, 0.3326, 0.0146], ["N", 0.663, 0.6633, 0.0133], ["N", 0.8287, 0.9912, 0.0151], ["N", 0.6655, 0.1664, 0.0136], ["N", 0.831, 0.5, 0.015], ["N", 0.995, 0.8288, 0.0141], ["N", 0.9996, 0.3331, 0.0153], ["Ga", 0.167, 0.6665, 0.0582], ["Ga", 0.3332, 0.9995, 0.0577], ["Ga", 0.1653, 0.1656, 0.0581], ["Ga", 0.3335, 0.4997, 0.0579], ["Ga", 0.5001, 0.8331, 0.0574], ["Ga", 0.4992, 0.3338, 0.0583], ["Ga", 0.6664, 0.6664, 0.0574], ["Ga", 0.8326, 0.9979, 0.0584], ["Ga", 0.6661, 0.1665, 0.058], ["Ga", 0.8334, 0.5008, 0.0584], ["Ga", 0.9991, 0.8329, 0.0578], ["Ga", 0.0007, 0.334, 0.0587], ["N", 0.0, 0.5, 0.0725], ["N", 0.1667, 0.8333, 0.0725], ["N", 0.0, 0.0, 0.0725], ["N", 0.1667, 0.3333, 0.0725], ["N", 0.3333, 0.6667, 0.0725], ["N", 0.3333, 0.1667, 0.0725], ["N", 0.5, 0.5, 0.0725], ["N", 0.6667, 0.8333, 0.0725], ["N", 0.5, 0.0, 0.0725], ["N", 0.6667, 0.3333, 0.0725], ["N", 0.8333, 0.6667, 0.0725], ["N", 0.8333, 0.1667, 0.0725], ["Ga", 0.0, 0.5, 0.1163], ["Ga", 0.1667, 0.8333, 0.1163], ["Ga", 0.0, 0.0, 0.1163], ["Ga", 0.1667, 0.3333, 0.1163], ["Ga", 0.3333, 0.6667, 0.1163], ["Ga", 0.3333, 0.1667, 0.1163], ["Ga", 0.5, 0.5, 0.1163], ["Ga", 0.6667, 0.8333, 0.1163], ["Ga", 0.5, 0.0, 0.1163], ["Ga", 0.6667, 0.3333, 0.1163], ["Ga", 0.8333, 0.6667, 0.1163], ["Ga", 0.8333, 0.1667, 0.1163], ["N", 0.1667, 0.6667, 0.1307], ["N", 0.3333, 1.0, 0.1307], ["N", 0.1667, 0.1667, 0.1307], ["N", 0.3333, 0.5, 0.1307], ["N", 0.5, 0.8333, 0.1307], ["N", 0.5, 0.3333, 0.1307], ["N", 0.6667, 0.6667, 0.1307], ["N", 0.8333, 1.0, 0.1307], ["N", 0.6667, 0.1667, 0.1307], ["N", 0.8333, 0.5, 0.1307], ["N", 0.0, 0.8333, 0.1307], ["N", 1.0, 0.3333, 0.1307], ["Ga", 0.1667, 0.6667, 0.1745], ["Ga", 0.3333, 1.0, 0.1745], ["Ga", 0.1667, 0.1667, 0.1745], ["Ga", 0.3333, 0.5, 0.1745], ["Ga", 0.5, 0.8333, 0.1745], ["Ga", 0.5, 0.3333, 0.1745], ["Ga", 0.6667, 0.6667, 0.1745], ["Ga", 0.8333, 1.0, 0.1745], ["Ga", 0.6667, 0.1667, 0.1745], ["Ga", 0.8333, 0.5, 0.1745], ["Ga", 0.0, 0.8333, 0.1745], ["Ga", 1.0, 0.3333, 0.1745], ["N", 0.0, 0.5, 0.1888], ["N", 0.1667, 0.8333, 0.1888], ["N", 0.0, 0.0, 0.1888], ["N", 0.1667, 0.3333, 0.1888], ["N", 0.3333, 0.6667, 0.1888], ["N", 0.3333, 0.1667, 0.1888], ["N", 0.5, 0.5, 0.1888], ["N", 0.6667, 0.8333, 0.1888], ["N", 0.5, 0.0, 0.1888], ["N", 0.6667, 0.3333, 0.1888], ["N", 0.8333, 0.6667, 0.1888], ["N", 0.8333, 0.1667, 0.1888], ["Ga", 0.0, 0.5, 0.2327], ["Ga", 0.1667, 0.8333, 0.2327], ["Ga", 0.0, 0.0, 0.2327], ["Ga", 0.1667, 0.3333, 0.2327], ["Ga", 0.3333, 0.6667, 0.2327], ["Ga", 0.3333, 0.1667, 0.2327], ["Ga", 0.5, 0.5, 0.2327], ["Ga", 0.6667, 0.8333, 0.2327], ["Ga", 0.5, 0.0, 0.2327], ["Ga", 0.6667, 0.3333, 0.2327], ["Ga", 0.8333, 0.6667, 0.2327], ["Ga", 0.8333, 0.1667, 0.2327], ["N", 0.1667, 0.6667, 0.247], ["N", 0.3333, 1.0, 0.247], ["N", 0.1667, 0.1667, 0.247], ["N", 0.3333, 0.5, 0.247], ["N", 0.5, 0.8333, 0.247], ["N", 0.5, 0.3333, 0.247], ["N", 0.6667, 0.6667, 0.247], ["N", 0.8333, 1.0, 0.247], ["N", 0.6667, 0.1667, 0.247], ["N", 0.8333, 0.5, 0.247], ["N", 0.0, 0.8333, 0.247], ["N", 1.0, 0.3333, 0.247], ["H", 0.3333, 1.0, 0.2698], ["H", 0.1667, 0.1667, 0.2698], ["H", 0.3333, 0.5, 0.2698], ["H", 0.5, 0.8333, 0.2698], ["H", 0.6667, 0.6667, 0.2698], ["H", 0.6667, 0.1667, 0.2698], ["H", 0.8333, 0.5, 0.2698], ["H", 0.0, 0.8333, 0.2698], ["H", 1.0, 0.3333, 0.2698], ["O", 0.8382, 0.1737, 0.6703], ["Sc", 0.7733, 0.2945, 0.758], ["O", 0.0105, 0.3397, 0.7204], ["Sc", 0.665, 0.4965, 0.6977], ["O", 0.8602, 0.9957, 0.904], ["O", 0.1324, 0.9665, 0.8274], ["Sc", 0.8414, 0.8425, 0.6963], ["Sc", 0.6551, 0.4878, 0.931], ["O", 0.6296, 0.2999, 0.7852], ["Sc", 0.1691, 0.5123, 0.6951], ["Sc", 0.6702, 0.692, 0.7636], ["O", 0.8248, 0.6588, 0.9564], ["Sc", 0.3165, 0.9964, 0.9432], ["Sc", 0.297, 0.9544, 0.8079], ["O", 0.3246, 0.6415, 0.9584], ["O", 0.0291, 0.9999, 0.7777], ["O", 0.2275, 0.55, 0.7818], ["Sc", 0.3261, 0.3205, 0.9321], ["Sc", 0.8188, 0.654, 0.8721], ["Sc", 0.1643, 0.1665, 0.8067], ["O", 0.3376, 0.1743, 0.67], ["O", 0.7693, 0.8791, 0.7872], ["O", 0.4677, 0.7491, 0.891], ["La", 0.4804, 0.9633, 0.8748], ["O", 0.3002, 0.4822, 0.9071], ["Sc", 0.2584, 0.6307, 0.8755], ["O", 0.4893, 0.34, 0.9052], ["O", 0.3058, 0.3512, 0.783], ["O", 0.9811, 0.0022, 0.67], ["Sc", 0.4821, 0.6647, 0.9328], ["O", 0.6894, 0.3648, 0.6689], ["Sc", 0.6645, 0.1803, 0.8193], ["O", 0.1615, 0.3221, 0.9587], ["Sc", 0.3325, 0.8085, 0.7486], ["O", 0.7438, 0.1259, 0.7815], ["O", 0.6648, 0.8387, 0.6722], ["O", 0.4365, 0.9196, 0.7861], ["O", 0.5728, 0.5112, 0.7871], ["O", 0.665, 0.0086, 0.838], ["O", 0.8401, 0.0082, 0.7213], ["O", 0.166, 0.3314, 0.6705], ["O", 0.49, 0.8425, 0.7183], ["O", 0.9102, 0.4805, 0.7786], ["O", 0.995, 0.5041, 0.9597], ["Sc", 0.9929, 0.1532, 0.9336], ["Sc", 0.8306, 0.0111, 0.8602], ["Sc", 0.1592, 0.0035, 0.7455], ["O", 0.8207, 0.4986, 0.9019], ["Sc", 0.0022, 0.6632, 0.9327], ["O", 0.7972, 0.3664, 0.8356], ["Sc", 0.1753, 0.3285, 0.8692], ["O", 0.8479, 0.8438, 0.8509], ["La", 0.0825, 0.5739, 0.8155], ["O", 0.6994, 0.1826, 0.8856], ["O", 0.2764, 0.7812, 0.8456], ["O", 0.3199, 0.1664, 0.9591], ["O", 0.9604, 0.7874, 0.9037], ["O", 0.3053, 0.1124, 0.7806], ["O", 0.8372, 0.5016, 0.7196], ["O", 0.5016, 0.7108, 0.7701], ["Sc", 0.8791, 0.3727, 0.8782], ["Sc", 0.6554, 0.0083, 0.6985], ["O", 0.1393, 0.6311, 0.9086], ["O", 0.6522, 0.8072, 0.9564], ["Sc", 0.4822, 0.2963, 0.8616], ["O", 0.7006, 0.1903, 0.7199], ["O", 0.3295, 0.513, 0.847], ["O", 0.1669, 0.1794, 0.7239], ["O", 0.6611, 0.6562, 0.904], ["La", 0.7153, 0.2057, 0.9368], ["O", 0.9947, 0.8177, 0.722], ["Sc", 0.8241, 0.8297, 0.9321], ["O", 0.4914, 0.4958, 0.9558], ["Sc", 0.8345, 0.3421, 0.692], ["O", 0.8412, 0.6784, 0.6705], ["O", 0.0363, 0.2382, 0.7843], ["O", 0.1625, 0.196, 0.905], ["Sc", 0.4905, 0.6757, 0.6981], ["O", 0.0766, 0.4521, 0.8591], ["O", 0.55, 0.7227, 0.8277], ["Sc", 0.3503, 0.0104, 0.6858], ["O", 0.6605, 0.3542, 0.9604], ["O", 0.3179, 0.495, 0.7192], ["O", 0.5009, 0.5001, 0.6719], ["O", 0.8496, 0.1494, 0.9627], ["O", 0.0221, 0.1483, 0.8472], ["Sc", 0.1417, 0.4823, 0.9361], ["O", 0.497, 0.0136, 0.9566], ["Sc", 0.527, 0.6246, 0.8645], ["Sc", 0.0255, 0.6953, 0.6902], ["O", 0.472, 0.121, 0.8382], ["O", 0.9742, 0.312, 0.9115], ["O", 0.0083, 0.5128, 0.6687], ["O", 0.8403, 0.6791, 0.7787], ["O", 0.1496, 0.7936, 0.7781], ["Sc", 0.1692, 0.3802, 0.7563], ["O", 0.334, 0.6497, 0.6693], ["O", 0.1521, 0.823, 0.9588], ["O", 0.9774, 0.9832, 0.9576], ["O", 0.1421, 0.6577, 0.722], ["O", 0.6231, 0.5008, 0.8495], ["Sc", 0.3348, 0.3279, 0.6972], ["O", 0.1811, 0.8461, 0.6671], ["O", 0.67, 0.675, 0.7185], ["O", 0.2955, 0.2501, 0.8482], ["O", 0.9145, 0.6541, 0.8334], ["O", 0.3097, 0.9664, 0.7279], ["O", 0.5187, 0.0176, 0.6682], ["La", 0.1161, 0.9959, 0.8776], ["Sc", 0.9342, 0.8375, 0.8099], ["Sc", 0.0053, 0.1687, 0.6956], ["O", 0.3182, 0.0061, 0.8996], ["Sc", 0.7453, 0.5005, 0.8079], ["O", 0.4979, 0.357, 0.7244], ["Sc", 0.9774, 0.6525, 0.7527], ["Sc", 0.8852, 0.0637, 0.7666], ["Sc", 0.5904, 0.8793, 0.7992], ["Sc", 0.4033, 0.5544, 0.801], ["Sc", 0.4605, 0.3132, 0.7682]]}, "structure_after_r2scan": {"lattice_angstrom": [[9.567, 5.524, 0.0], [-9.567, 5.524, 0.0], [0.0, 0.0, 44.651]], "sites_fractional": [["Ga", 0.0044, 0.5028, 0.6267], ["Ga", 0.1718, 0.8365, 0.6259], ["Ga", 0.0021, 0.0012, 0.629], ["Ga", 0.1704, 0.3345, 0.6287], ["Ga", 0.3373, 0.6675, 0.6287], ["Ga", 0.3368, 0.1705, 0.6285], ["Ga", 0.5025, 0.5014, 0.6298], ["Ga", 0.6695, 0.8355, 0.6302], ["Ga", 0.5087, 0.0037, 0.6273], ["Ga", 0.6705, 0.3371, 0.6283], ["Ga", 0.8363, 0.6688, 0.6284], ["Ga", 0.8371, 0.1675, 0.6284], ["N", 0.1719, 0.6687, 0.6134], ["N", 0.3402, 0.0049, 0.6139], ["N", 0.1687, 0.1672, 0.6143], ["N", 0.3367, 0.5, 0.6142], ["N", 0.5038, 0.8341, 0.6143], ["N", 0.5035, 0.3365, 0.6143], ["N", 0.6688, 0.6686, 0.6151], ["N", 0.8345, 0.0002, 0.6143], ["N", 0.6732, 0.1718, 0.6138], ["N", 0.8378, 0.504, 0.6136], ["N", 0.0027, 0.8356, 0.6139], ["N", 0.0038, 0.3347, 0.6141], ["Ga", 0.1678, 0.6667, 0.5699], ["Ga", 0.3348, 0.0014, 0.5701], ["Ga", 0.1667, 0.1667, 0.5705], ["Ga", 0.3339, 0.4998, 0.5706], ["Ga", 0.5007, 0.8331, 0.5705], ["Ga", 0.5005, 0.3341, 0.5706], ["Ga", 0.6666, 0.667, 0.5709], ["Ga", 0.833, 0.9997, 0.5706], ["Ga", 0.6679, 0.1678, 0.5702], ["Ga", 0.8338, 0.5007, 0.5701], ["Ga", 0.9997, 0.8337, 0.5702], ["Ga", 0.0005, 0.3331, 0.5703], ["N", 0.0, 0.5, 0.5559], ["N", 0.1667, 0.8333, 0.5559], ["N", 0.0, 0.0, 0.5559], ["N", 0.1667, 0.3333, 0.5559], ["N", 0.3333, 0.6667, 0.5559], ["N", 0.3333, 0.1667, 0.5559], ["N", 0.5, 0.5, 0.5559], ["N", 0.6667, 0.8333, 0.5559], ["N", 0.5, 0.0, 0.5559], ["N", 0.6667, 0.3333, 0.5559], ["N", 0.8333, 0.6667, 0.5559], ["N", 0.8333, 0.1667, 0.5559], ["Ga", 0.0, 0.5, 0.512], ["Ga", 0.1667, 0.8333, 0.512], ["Ga", 0.0, 0.0, 0.512], ["Ga", 0.1667, 0.3333, 0.512], ["Ga", 0.3333, 0.6667, 0.512], ["Ga", 0.3333, 0.1667, 0.512], ["Ga", 0.5, 0.5, 0.512], ["Ga", 0.6667, 0.8333, 0.512], ["Ga", 0.5, 0.0, 0.512], ["Ga", 0.6667, 0.3333, 0.512], ["Ga", 0.8333, 0.6667, 0.512], ["Ga", 0.8333, 0.1667, 0.512], ["N", 0.1667, 0.6667, 0.4977], ["N", 0.3333, 1.0, 0.4977], ["N", 0.1667, 0.1667, 0.4977], ["N", 0.3333, 0.5, 0.4977], ["N", 0.5, 0.8333, 0.4977], ["N", 0.5, 0.3333, 0.4977], ["N", 0.6667, 0.6667, 0.4977], ["N", 0.8333, 1.0, 0.4977], ["N", 0.6667, 0.1667, 0.4977], ["N", 0.8333, 0.5, 0.4977], ["N", 0.0, 0.8333, 0.4977], ["N", 1.0, 0.3333, 0.4977], ["Ga", 0.1667, 0.6667, 0.4539], ["Ga", 0.3333, 1.0, 0.4539], ["Ga", 0.1667, 0.1667, 0.4539], ["Ga", 0.3333, 0.5, 0.4539], ["Ga", 0.5, 0.8333, 0.4539], ["Ga", 0.5, 0.3333, 0.4539], ["Ga", 0.6667, 0.6667, 0.4539], ["Ga", 0.8333, 1.0, 0.4539], ["Ga", 0.6667, 0.1667, 0.4539], ["Ga", 0.8333, 0.5, 0.4539], ["Ga", 0.0, 0.8333, 0.4539], ["Ga", 1.0, 0.3333, 0.4539], ["N", 0.0, 0.5, 0.4395], ["N", 0.1667, 0.8333, 0.4395], ["N", 0.0, 0.0, 0.4395], ["N", 0.1667, 0.3333, 0.4395], ["N", 0.3333, 0.6667, 0.4395], ["N", 0.3333, 0.1667, 0.4395], ["N", 0.5, 0.5, 0.4395], ["N", 0.6667, 0.8333, 0.4395], ["N", 0.5, 0.0, 0.4395], ["N", 0.6667, 0.3333, 0.4395], ["N", 0.8333, 0.6667, 0.4395], ["N", 0.8333, 0.1667, 0.4395], ["Ga", 0.0, 0.5, 0.3957], ["Ga", 0.1667, 0.8333, 0.3957], ["Ga", 0.0, 0.0, 0.3957], ["Ga", 0.1667, 0.3333, 0.3957], ["Ga", 0.3333, 0.6667, 0.3957], ["Ga", 0.3333, 0.1667, 0.3957], ["Ga", 0.5, 0.5, 0.3957], ["Ga", 0.6667, 0.8333, 0.3957], ["Ga", 0.5, 0.0, 0.3957], ["Ga", 0.6667, 0.3333, 0.3957], ["Ga", 0.8333, 0.6667, 0.3957], ["Ga", 0.8333, 0.1667, 0.3957], ["N", 0.1667, 0.6667, 0.3814], ["N", 0.3333, 1.0, 0.3814], ["N", 0.1667, 0.1667, 0.3814], ["N", 0.3333, 0.5, 0.3814], ["N", 0.5, 0.8333, 0.3814], ["N", 0.5, 0.3333, 0.3814], ["N", 0.6667, 0.6667, 0.3814], ["N", 0.8333, 1.0, 0.3814], ["N", 0.6667, 0.1667, 0.3814], ["N", 0.8333, 0.5, 0.3814], ["N", 0.0, 0.8333, 0.3814], ["N", 1.0, 0.3333, 0.3814], ["H", 0.3333, 1.0, 0.3585], ["H", 0.1667, 0.1667, 0.3585], ["H", 0.3333, 0.5, 0.3585], ["H", 0.5, 0.8333, 0.3585], ["H", 0.6667, 0.6667, 0.3585], ["H", 0.6667, 0.1667, 0.3585], ["H", 0.8333, 0.5, 0.3585], ["H", 0.0, 0.8333, 0.3585], ["H", 1.0, 0.3333, 0.3585], ["Ga", 0.995, 0.4981, 0.001], ["Ga", 0.16, 0.8276, 0.0003], ["Ga", 0.9944, 0.995, 0.9987], ["Ga", 0.1625, 0.3298, 0.0004], ["Ga", 0.3287, 0.6635, 0.9995], ["Ga", 0.3283, 0.1673, 0.0009], ["Ga", 0.4956, 0.4986, 0.9988], ["Ga", 0.6631, 0.8304, 0.9981], ["Ga", 0.4995, 0.9998, 0.9989], ["Ga", 0.6623, 0.3372, 0.0018], ["Ga", 0.829, 0.6638, 0.9988], ["Ga", 0.8346, 0.162, 0.0028], ["N", 0.1644, 0.6646, 0.0147], ["N", 0.3304, 0.9983, 0.0133], ["N", 0.1595, 0.162, 0.0144], ["N", 0.3303, 0.4972, 0.0142], ["N", 0.4974, 0.8322, 0.0131], ["N", 0.494, 0.3333, 0.0149], ["N", 0.6626, 0.6636, 0.0134], ["N", 0.8282, 0.9918, 0.015], ["N", 0.6656, 0.1678, 0.0137], ["N", 0.8309, 0.5012, 0.0151], ["N", 0.9951, 0.8298, 0.0139], ["N", 0.999, 0.3334, 0.0152], ["Ga", 0.1668, 0.6666, 0.0581], ["Ga", 0.3331, 0.9996, 0.0576], ["Ga", 0.1651, 0.1658, 0.058], ["Ga", 0.3333, 0.4996, 0.0578], ["Ga", 0.5001, 0.8333, 0.0573], ["Ga", 0.499, 0.3339, 0.0583], ["Ga", 0.6663, 0.6663, 0.0574], ["Ga", 0.8326, 0.9978, 0.0582], ["Ga", 0.6662, 0.1667, 0.0579], ["Ga", 0.8335, 0.5011, 0.0584], ["Ga", 0.999, 0.8329, 0.0577], ["Ga", 0.0006, 0.334, 0.0585], ["N", 0.0, 0.5, 0.0725], ["N", 0.1667, 0.8333, 0.0725], ["N", 0.0, 0.0, 0.0725], ["N", 0.1667, 0.3333, 0.0725], ["N", 0.3333, 0.6667, 0.0725], ["N", 0.3333, 0.1667, 0.0725], ["N", 0.5, 0.5, 0.0725], ["N", 0.6667, 0.8333, 0.0725], ["N", 0.5, 0.0, 0.0725], ["N", 0.6667, 0.3333, 0.0725], ["N", 0.8333, 0.6667, 0.0725], ["N", 0.8333, 0.1667, 0.0725], ["Ga", 0.0, 0.5, 0.1163], ["Ga", 0.1667, 0.8333, 0.1163], ["Ga", 0.0, 0.0, 0.1163], ["Ga", 0.1667, 0.3333, 0.1163], ["Ga", 0.3333, 0.6667, 0.1163], ["Ga", 0.3333, 0.1667, 0.1163], ["Ga", 0.5, 0.5, 0.1163], ["Ga", 0.6667, 0.8333, 0.1163], ["Ga", 0.5, 0.0, 0.1163], ["Ga", 0.6667, 0.3333, 0.1163], ["Ga", 0.8333, 0.6667, 0.1163], ["Ga", 0.8333, 0.1667, 0.1163], ["N", 0.1667, 0.6667, 0.1307], ["N", 0.3333, 1.0, 0.1307], ["N", 0.1667, 0.1667, 0.1307], ["N", 0.3333, 0.5, 0.1307], ["N", 0.5, 0.8333, 0.1307], ["N", 0.5, 0.3333, 0.1307], ["N", 0.6667, 0.6667, 0.1307], ["N", 0.8333, 1.0, 0.1307], ["N", 0.6667, 0.1667, 0.1307], ["N", 0.8333, 0.5, 0.1307], ["N", 0.0, 0.8333, 0.1307], ["N", 1.0, 0.3333, 0.1307], ["Ga", 0.1667, 0.6667, 0.1745], ["Ga", 0.3333, 1.0, 0.1745], ["Ga", 0.1667, 0.1667, 0.1745], ["Ga", 0.3333, 0.5, 0.1745], ["Ga", 0.5, 0.8333, 0.1745], ["Ga", 0.5, 0.3333, 0.1745], ["Ga", 0.6667, 0.6667, 0.1745], ["Ga", 0.8333, 1.0, 0.1745], ["Ga", 0.6667, 0.1667, 0.1745], ["Ga", 0.8333, 0.5, 0.1745], ["Ga", 0.0, 0.8333, 0.1745], ["Ga", 1.0, 0.3333, 0.1745], ["N", 0.0, 0.5, 0.1888], ["N", 0.1667, 0.8333, 0.1888], ["N", 0.0, 0.0, 0.1888], ["N", 0.1667, 0.3333, 0.1888], ["N", 0.3333, 0.6667, 0.1888], ["N", 0.3333, 0.1667, 0.1888], ["N", 0.5, 0.5, 0.1888], ["N", 0.6667, 0.8333, 0.1888], ["N", 0.5, 0.0, 0.1888], ["N", 0.6667, 0.3333, 0.1888], ["N", 0.8333, 0.6667, 0.1888], ["N", 0.8333, 0.1667, 0.1888], ["Ga", 0.0, 0.5, 0.2327], ["Ga", 0.1667, 0.8333, 0.2327], ["Ga", 0.0, 0.0, 0.2327], ["Ga", 0.1667, 0.3333, 0.2327], ["Ga", 0.3333, 0.6667, 0.2327], ["Ga", 0.3333, 0.1667, 0.2327], ["Ga", 0.5, 0.5, 0.2327], ["Ga", 0.6667, 0.8333, 0.2327], ["Ga", 0.5, 0.0, 0.2327], ["Ga", 0.6667, 0.3333, 0.2327], ["Ga", 0.8333, 0.6667, 0.2327], ["Ga", 0.8333, 0.1667, 0.2327], ["N", 0.1667, 0.6667, 0.247], ["N", 0.3333, 1.0, 0.247], ["N", 0.1667, 0.1667, 0.247], ["N", 0.3333, 0.5, 0.247], ["N", 0.5, 0.8333, 0.247], ["N", 0.5, 0.3333, 0.247], ["N", 0.6667, 0.6667, 0.247], ["N", 0.8333, 1.0, 0.247], ["N", 0.6667, 0.1667, 0.247], ["N", 0.8333, 0.5, 0.247], ["N", 0.0, 0.8333, 0.247], ["N", 1.0, 0.3333, 0.247], ["H", 0.3333, 1.0, 0.2698], ["H", 0.1667, 0.1667, 0.2698], ["H", 0.3333, 0.5, 0.2698], ["H", 0.5, 0.8333, 0.2698], ["H", 0.6667, 0.6667, 0.2698], ["H", 0.6667, 0.1667, 0.2698], ["H", 0.8333, 0.5, 0.2698], ["H", 0.0, 0.8333, 0.2698], ["H", 1.0, 0.3333, 0.2698], ["O", 0.8425, 0.1713, 0.6703], ["Sc", 0.7837, 0.2887, 0.7583], ["O", 0.0158, 0.338, 0.7204], ["Sc", 0.6698, 0.4943, 0.6979], ["O", 0.8582, 0.9943, 0.9031], ["O", 0.1392, 0.9634, 0.8274], ["Sc", 0.847, 0.8403, 0.6967], ["Sc", 0.6536, 0.4905, 0.9311], ["O", 0.6363, 0.2956, 0.7842], ["Sc", 0.1744, 0.5112, 0.6953], ["Sc", 0.677, 0.687, 0.7642], ["O", 0.825, 0.6614, 0.9565], ["Sc", 0.3197, 0.9999, 0.9432], ["Sc", 0.3044, 0.951, 0.8086], ["O", 0.3206, 0.6399, 0.9585], ["O", 0.0352, 0.9946, 0.7777], ["O", 0.2357, 0.5473, 0.7818], ["Sc", 0.3232, 0.3207, 0.9321], ["Sc", 0.8213, 0.6533, 0.8721], ["Sc", 0.1719, 0.1634, 0.8067], ["O", 0.3404, 0.1702, 0.6701], ["O", 0.7768, 0.8737, 0.7886], ["O", 0.4669, 0.745, 0.8914], ["La", 0.4869, 0.9627, 0.8751], ["O", 0.2952, 0.48, 0.9072], ["Sc", 0.2582, 0.6274, 0.876], ["O", 0.4875, 0.3468, 0.9053], ["O", 0.312, 0.3479, 0.783], ["O", 0.9853, 0.0006, 0.67], ["Sc", 0.4796, 0.6647, 0.9332], ["O", 0.6932, 0.3616, 0.669], ["Sc", 0.6636, 0.173, 0.818], ["O", 0.1571, 0.3207, 0.9586], ["Sc", 0.3386, 0.8061, 0.7491], ["O", 0.7495, 0.1187, 0.7815], ["O", 0.6692, 0.8364, 0.6724], ["O", 0.4443, 0.9166, 0.7864], ["O", 0.5785, 0.5064, 0.788], ["O", 0.6724, 0.0091, 0.8388], ["O", 0.846, 0.0054, 0.7214], ["O", 0.1703, 0.3295, 0.6706], ["O", 0.4968, 0.839, 0.7191], ["O", 0.9173, 0.4762, 0.7783], ["O", 0.9923, 0.5034, 0.9599], ["Sc", 0.9877, 0.1516, 0.9329], ["Sc", 0.8375, 0.0054, 0.8589], ["Sc", 0.1653, 0.0019, 0.7456], ["O", 0.8214, 0.5003, 0.9026], ["Sc", 0.0013, 0.6637, 0.9327], ["O", 0.7961, 0.358, 0.835], ["Sc", 0.1797, 0.3258, 0.8684], ["O", 0.8586, 0.841, 0.8506], ["La", 0.0897, 0.5711, 0.8153], ["O", 0.6855, 0.1938, 0.8863], ["O", 0.2804, 0.7798, 0.8459], ["O", 0.32, 0.1682, 0.9594], ["O", 0.9618, 0.7888, 0.9041], ["O", 0.3109, 0.1091, 0.7806], ["O", 0.8464, 0.5037, 0.7186], ["O", 0.5099, 0.7071, 0.771], ["Sc", 0.8772, 0.3741, 0.8777], ["Sc", 0.66, 0.0053, 0.6989], ["O", 0.1366, 0.6292, 0.9085], ["O", 0.6507, 0.8057, 0.9565], ["Sc", 0.4894, 0.2898, 0.8629], ["O", 0.7077, 0.1881, 0.7199], ["O", 0.331, 0.5092, 0.847], ["O", 0.1728, 0.1784, 0.724], ["O", 0.6627, 0.6574, 0.9041], ["La", 0.7177, 0.2155, 0.9369], ["O", 0.0003, 0.8158, 0.7222], ["Sc", 0.8234, 0.83, 0.9317], ["O", 0.4888, 0.4968, 0.956], ["Sc", 0.8393, 0.3399, 0.692], ["O", 0.8449, 0.6765, 0.6705], ["O", 0.0428, 0.2325, 0.7836], ["O", 0.1601, 0.195, 0.9049], ["Sc", 0.4958, 0.6726, 0.6985], ["O", 0.0772, 0.4479, 0.8595], ["O", 0.5556, 0.7201, 0.8291], ["Sc", 0.3523, 0.0051, 0.686], ["O", 0.658, 0.3589, 0.9611], ["O", 0.3233, 0.4927, 0.7191], ["O", 0.5055, 0.498, 0.6719], ["O", 0.8459, 0.1485, 0.9625], ["O", 0.0298, 0.1449, 0.8463], ["Sc", 0.1369, 0.4801, 0.9359], ["O", 0.4992, 0.018, 0.9571], ["Sc", 0.5265, 0.6171, 0.8653], ["Sc", 0.0277, 0.6907, 0.6906], ["O", 0.4725, 0.1129, 0.8373], ["O", 0.9645, 0.3093, 0.9119], ["O", 0.0135, 0.5102, 0.6687], ["O", 0.8464, 0.6731, 0.7788], ["O", 0.1557, 0.7884, 0.7786], ["Sc", 0.1762, 0.3774, 0.7562], ["O", 0.3394, 0.6482, 0.6695], ["O", 0.1544, 0.8254, 0.9586], ["O", 0.9744, 0.9839, 0.9575], ["O", 0.1483, 0.6557, 0.7221], ["O", 0.6269, 0.4961, 0.8502], ["Sc", 0.3398, 0.3255, 0.6972], ["O", 0.1831, 0.8423, 0.6672], ["O", 0.6754, 0.6726, 0.7188], ["O", 0.304, 0.248, 0.8486], ["O", 0.918, 0.6463, 0.8339], ["O", 0.3151, 0.9627, 0.7283], ["O", 0.5211, 0.0131, 0.6686], ["La", 0.1229, 0.9952, 0.8774], ["Sc", 0.9421, 0.8322, 0.8098], ["Sc", 0.0099, 0.1669, 0.6959], ["O", 0.329, 0.0152, 0.8997], ["Sc", 0.7492, 0.4944, 0.8082], ["O", 0.5028, 0.3562, 0.7244], ["Sc", 0.9843, 0.6489, 0.7526], ["Sc", 0.8906, 0.0564, 0.7669], ["Sc", 0.5971, 0.874, 0.7999], ["Sc", 0.4095, 0.5496, 0.8015], ["Sc", 0.4666, 0.3092, 0.7682]]}, "definitions": "The barrier for holes is the channel's valence edge less the insulator's, and that for electrons is the insulator's conduction edge less the channel's. By our own rule, the glass's valence edge passes over one filled level for every 20 anions, which in oxides usually puts it 0.2 to 0.7 eV under the highest, and with nitrogen can put it further. Its conduction edge passes over up to as many empty levels that are spread over fewer than ten atoms.", "run_times": ["r²SCAN and HSE06 on the channel's crystal (4 atoms): 11 s on 16 vCPUs (Intel Xeon).", "melt, quench and vibrations of the glass with PET-MAD, 6 runs (105 atoms): 1,519 to 2,033 s each on 4 vCPUs (AMD EPYC).", "r²SCAN relaxation of the glass in the DFT code, 6 runs (105 atoms): 124 to 227 s each on 16 vCPUs (AMD EPYC).", "levels of the glass in the DFT code, once with HSE06 and twice with dielectric-dependent PBE0, 6 runs (105 atoms): 222 to 394 s each on 16 vCPUs (AMD EPYC).", "melt and quench of the insulator on the channel with PET-MAD, 10 runs (287 atoms): 1,074 to 1,671 s each on 16 vCPUs (AMD EPYC, Intel Xeon).", "r²SCAN relaxation of the stack in the DFT code, 10 runs (377 atoms): 368 to 923 s each on 16 vCPUs (Intel Xeon)."]}